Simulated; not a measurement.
{"step": "SiHOH* → SiOH* + H*", "face": "tetragonal MoSi₂(110)", "about": "Part of a network of reactions for the thermal atomic layer deposition of MoSi2 on itself. The slab was cut from the crystal at rev-vdW-DF2's lattice (a = 3.215, c = 7.867 Å), and is 6.8 Å thick, with its lowest 50% of atoms held and Mo and Si outermost. In rev-vdW-DF2 its surface energy is 8% above that of the lowest face that was tried, (112), at chemical potentials midway between those of the film's equilibria with its two neighbouring solids. In rev-vdW-DF2's tests of this slab with Cl, CO and an adatom, a finer k-mesh than the energies' moved an energy of adsorption by up to 0.005 eV (0.2%), a wider cell (where the site was the same) by 0.007 eV (0.3%), and more held layers by 0.04 eV (2.1%), where the percentages are of those energies' mean size. The film is taken to be this form of the crystal, though it may grow in another, or be amorphous.", "method": "Plane-wave PAW DFT in our DFT code. rev-vdW-DF2 made the structures and vibrations, from starts that learned potentials proposed, and r²SCAN+rVV10, optB88-vdW and RPBE are single points on those structures. optB88-vdW is close kin to rev-vdW-DF2, so their agreement shows little, and RPBE has no dispersion, so it binds large fragments too weakly. A star marks what is adsorbed. Each fragment is alone in its cell on a clean face, where a film that grows is crowded and rough. Energies are electronic, with no zero-point energy unless they say so. The slab is Mo28Si56, with its lowest 42 atoms held, in a cell of 1.25 nm² by 22.5 Å, with a dipole correction. Its k-mesh is 2×2 shifted for structures and 3×3 for energies, which are extrapolated from a Gaussian smearing of 0.2 eV. Each energy had a search for lower electronic states. rev-vdW-DF2's also tested for a magnet, and the other methods have spin only where it found one. Wavenumbers are with the slab held still, so by the reduced mass the stretch of a bond to one of its atoms is too low, by up to about half where that atom is much the lighter. Reactants and products are each at their lowest found, and apart, from runs that aren't among those timed here. Atoms count as bonded within 1.22 times the sum of their covalent radii plus 0.1 Å, and hollows of different stacking aren't told apart.", "search": "The learned potential PET-MAD began 18 scans and 40 guesses with the bonds half made, and refined the lowest, which it also tried at 24 other places. Another learned potential climbed from 32 copies of the lowest tops. DFT tried 4 of the lowest paths, and a lower one may exist. Moves between sites and conformers are taken to be faster than the step. One calculator jumped between all these structures, which is the likely cause of any warning on its trajectory's energy.", "known_errors": ["Against 15 barriers of small molecules on Ru, Rh, Ir and NiAl, derived from measurements (three are those of functionals that match molecular beams, one of them RPBE), the mean absolute error was 0.41 eV (46% of the mean size) in rev-vdW-DF2, 0.50 (55%) in r²SCAN+rVV10, 0.35 (39%) in optB88-vdW and 0.16 (18%) in RPBE. On average rev-vdW-DF2 put the 7 from the gas 0.56 eV (77%) too low, the 5 splittings on the surface 0.29 eV (31%) too low and the 3 recombinations 0.28 eV (22%) too high. In rev-vdW-DF2, 29 differences between them of over 0.2 eV (0.87 on average) were 58% off, and 86% had the right sign. So rev-vdW-DF2 missed our pass mark (0.2 eV and 25%, with differences under 50% off and 85% right in sign). RPBE met it. Trends between faces are barely tested. No measured case had a halogen, a precursor or a large ligand, or was on Mo or a silicide.", "A random 162 steps were searched again on PET-MAD alone, about three times as hard and from another seed. In rev-vdW-DF2 its top was over 0.1 eV lower (about 14% of a typical barrier) in 24, and that much higher in 11. Only 10 of the lower ones were converged saddles that lead to the products, and those were at most 0.5 eV lower.", "As a test of the program alone, VASP made r²SCAN+rVV10 single points on the same structures for 1099 steps of smaller fragments without spin. Its barriers differed from our DFT code's by a mean 0.004 eV (0.6% of their mean size), and by at most 0.03."], "outcome": "The top is a saddle that was converged on DFT's forces, with a negative curvature along its mode. DFT relaxations from its two sides gave the structures before and after it. Those could stop at 0.05 eV/Å, so either may be a shelf and no true minimum.", "top_above_the_reactants_eV": {"r²SCAN+rVV10": 0.75, "optB88-vdW": 0.62, "RPBE": 0.64}, "reaction_energy_eV": {"rev-vdW-DF2": 0.16, "r²SCAN+rVV10": 0.22, "optB88-vdW": 0.14, "RPBE": 0.16, "range": "0.08 eV, 47% of their mean size (0.08 eV without RPBE)", "signs": "agree"}, "rates": {"about": "By transition-state theory, at kT/h over the highest in free energy of the top and the two sides, with no tunnelling, diffusion or count of equivalent paths. Where two fragments meet, a constant is per site, and is to be multiplied by both coverages. The adsorbate's atoms vibrate harmonically on a rigid slab, with imaginary modes and those under 50 cm⁻¹ raised to that, which understates the entropy of what is loosely bound.", "°C": [200, 300, 400], "forward": {"rev-vdW-DF2_zero_point_change_to_the_top_eV": -0.04, "rev-vdW-DF2_prefactor_over_the_top_at_300_°C_per_s": "1.9e+13", "log10_rate_constant_per_s": {"rev-vdW-DF2": [6.5, 7.7, 8.6], "r²SCAN+rVV10": [5.6, 7.0, 8.0], "optB88-vdW": [7.0, 8.1, 8.9], "RPBE": [6.8, 8.0, 8.8], "range": [1.4, 1.1, 0.9], "range_without_RPBE": [1.4, 1.1, 0.9]}}, "backward": {"rev-vdW-DF2_zero_point_change_to_the_top_eV": 0.01, "rev-vdW-DF2_prefactor_over_the_top_at_300_°C_per_s": "3.1e+12", "log10_rate_constant_per_s": {"rev-vdW-DF2": [6.9, 7.9, 8.5], "r²SCAN+rVV10": [6.7, 7.7, 8.4], "optB88-vdW": [7.2, 8.1, 8.8], "RPBE": [7.2, 8.2, 8.8], "range": [0.5, 0.5, 0.4], "range_without_RPBE": [0.5, 0.4, 0.4]}}}, "in_rev-vdW-DF2": {"apart": {"SiHOH*": "Si to 2 Mo and 2 Si; H to 1 Mo", "H*": "H to 1 Mo", "SiOH*": "Si to 2 Mo and 2 Si"}, "along_the_path": {"before": {"eV_against_the_top_on_the_structures_mesh": -0.68, "parting_Si3–H4_Å": 1.78, "bonded": "Si to 2 Mo and 2 Si; H to 1 Mo"}, "top": {"eV_against_the_top_on_the_structures_mesh": 0.0, "parting_Si3–H4_Å": 3.05, "bonded": "Si to 2 Mo and 2 Si; H to 1 Si"}, "after": {"eV_against_the_top_on_the_structures_mesh": -0.09, "parting_Si3–H4_Å": 3.49, "bonded": "Si to 2 Mo and 2 Si; H to 1 Si"}}, "at_the_top": {"bonds_to_the_slab_Å": {"Si3–Si(s)": [2.27, 2.27], "Si3–Mo(s)": [2.75, 2.84], "H4–Si(s)": [1.55]}, "own_bonds_Å": {"O1–H2": 0.97, "O1–Si3": 1.66}, "bader_charge_e": -0.81, "bader_charges_e": {"O1": -1.38, "H2": 0.57, "Si3": 0.59, "H4": -0.59}, "work_function_eV": {"clean": 4.45, "with_it": 4.46}, "d_band_centre_of_the_bonded_atoms_when_clean_eV": -0.11, "largest_move_of_a_slab_atom_Å": 0.38, "wavenumbers_cm-1": "422i 88 94 133 231 278 339 693 771 873 1745 3698", "structure_Å": "O1 0.00 0.00 3.29; H2 0.13 0.83 3.78; Si3 0.07 0.12 1.64; H4 1.52 -2.56 1.72; Si(s) 1.51 -0.28 -0.07; Si(s) -1.43 0.33 -0.06; Mo(s) -0.39 -2.16 0.00; Mo(s) 0.46 2.26 -0.04; Si(s) 2.28 -2.73 0.38"}}, "run_times": ["a search for a fragment's poses with the learned potential PET-MAD (88 atoms): 121 s on 16 vCPUs (AMD EPYC).", "a search for a step's saddles with the learned potential PET-MAD (88 atoms): 1,761 s on 16 vCPUs (Intel Xeon).", "rev-vdW-DF2 search for a saddle and its ends in our DFT code, with the learned potential PET-MAD choosing the steps, 2 runs (88 atoms): 186 to 2,483 s each on 16 vCPUs (AMD EPYC, Intel Xeon).", "rev-vdW-DF2 relaxation of a slab in our DFT code (84 atoms): 23 s on 16 vCPUs (AMD EPYC).", "rev-vdW-DF2 single point on a slab in our DFT code, with a search for lower electronic states, 3 runs (84 to 88 atoms): 35 to 324 s each on 16 vCPUs (AMD EPYC, Intel Xeon).", "r²SCAN+rVV10 single point on a slab in our DFT code, with a search for lower electronic states, 2 runs (84 to 88 atoms): 161 to 251 s each on 16 vCPUs (Intel Xeon).", "optB88-vdW single point on a slab in our DFT code, with a search for lower electronic states, 2 runs (84 to 88 atoms): 63 to 83 s each on 16 vCPUs (Intel Xeon).", "RPBE single point on a slab in our DFT code, with a search for lower electronic states, 2 runs (84 to 88 atoms): 44 to 101 s each on 16 vCPUs (AMD EPYC, Intel Xeon).", "searches for saddles and their ends with a learned potential, and not DFT (88 atoms): 30 s on one shared H100.", "rev-vdW-DF2 force constants of an adsorbate by finite differences in our DFT code (88 atoms): 404 s on 16 vCPUs (AMD EPYC)."]}